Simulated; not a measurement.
{"formula": "PbScO2F", "space_group": "P4mm", "property": "Bader charges", "method": {"name": "r²SCAN, with Bader's analysis of the density", "program": "our DFT code", "known_error": "In our tests on over 100 crystals, our DFT code's and VASP's mean charges of an element differed by 0.01 e in the median, and by about 0.3 e at most, in perchlorates, where our DFT code's match a calculation with all the electrons."}, "notes": ["A Bader charge is not an oxidation state: in a salt it's usually smaller, and in an alloy it also counts how the atoms share the space.", "Our own script averages the atoms' charges, and gives any maximum of the density on a bond between two like atoms of a non-metal or metalloid to those atoms.", "The values leave out spin–orbit coupling.", "The remaining notes are on the crystal's structure and ground state.", "The gap in r²SCAN is typically 20 to 30% too narrow, by our tests.", "With spin–orbit coupling a gap in r²SCAN is usually too narrow, so it needn't be nearer the real one than the gap without."], "structure": {"cell": {"a": 4.093, "c": 4.358}, "sites": [["Pb", "1a", 0, 0, 0], ["Sc", "1b", 0.5, 0.5, 0.3793], ["O", "2c", 0.5, 0, 0.2984], ["F", "1b", 0.5, 0.5, 0.8444]], "relaxed_in": "r²SCAN", "starting_structure": "a calculated one from the Open Quantum Materials Database"}, "values": {"mean_charges_e": {"Pb": 1.36, "Sc": 2.13, "O": -1.33, "F": -0.83}, "mean_basin_volumes_Å3": {"Pb": 22.5, "Sc": 8.5, "O": 14.3, "F": 13.3}}, "ground_state": {"method": "r²SCAN", "program": "our DFT code", "energy_above_hull_meV_per_atom": 29, "magnetic_order": "none"}, "run_times": {"this_property": ["Our DFT code, r²SCAN single point with Bader charges (5 atoms, 500 k-points): 9 s on 4 vCPUs (Intel Xeon)."]}}